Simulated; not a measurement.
{"formula": "SnGeSe2", "space_group": "P2_1/m", "property": "electric field gradients and quadrupole couplings", "method": {"name": "r²SCAN+rVV10", "program": "dft", "known_error": "In our tests on 74 crystals, 83 quadrupole couplings of various elements lay typically 10% from the measured ones, and within 25% four times in five, though small ones can be far off."}, "notes": ["The gradients are for atoms at rest. Vzz is the tensor's principal value of largest size. A coupling is the size of eQVzz/h, for the isotope's tabulated quadrupole moment Q (Stone, IAEA, INDC(NDS)-0833, 2021). A site's number counts its element's sites in the structure's order.", "Spin–orbit coupling is left out, which can move the gradients at and beside Sn. In our tests it moved some heavy elements' by next to nothing, and Bi's in Bi₂Se₃ by over half."], "caution": "Some of these results are doubtful; see the notes after them.", "values": {"sites": {"Sn": {"Vzz_1e21_V_per_m2": -12.8, "asymmetry": 0.16}, "Ge": {"Vzz_1e21_V_per_m2": -6.82, "asymmetry": 0.35, "Vzz_axis": "at 50° to its shortest bond (to Se)", "isotope": "73Ge", "quadrupole_coupling_size_MHz": 32.3, "highest_NQR_line_MHz": 5.33}, "Se1": {"Vzz_1e21_V_per_m2": -11.1, "asymmetry": 0.52}, "Se2": {"Vzz_1e21_V_per_m2": 7.22, "asymmetry": 0.98}}}, "structure": {"cell": {"a": 4.562, "b": 3.962, "c": 11.282, "beta": 90.44}, "sites": [["Sn", "2e", 0.1061, 0.25, 0.1223], ["Ge", "2e", 0.3724, 0.25, 0.6207], ["Se", "2e", -0.0072, 0.25, 0.3603], ["Se", "2e", 0.4847, 0.25, 0.8444]], "relaxed_in": "r²SCAN+rVV10", "starting_structure": "a calculated one from the Open Quantum Materials Database"}, "ground_state": {"method": "r²SCAN+rVV10", "program": "dft", "energy_above_hull_meV_per_atom": 29, "magnetic_order": "none"}, "notes_on_the_results": {"notes": ["By Löwdin's projections, Ge's p orbital along the axis of Vzz holds 0.77 electrons, and the two across it 0.61 each on average. These counts move charge from anions to cations, so they compare only between sites with like neighbours, and to about 0.03 electron. In our tests an imbalance of under 0.2 electron followed the gradient poorly.", "Where the asymmetry is near 1, Vzz's sign and axis say little.", "The remaining notes are on the crystal's structure and ground state.", "Another structure of this formula, one from the Materials Project in space group Pmc2_1, lies 8 meV per atom below the crystal.", "At its size, the gap in r²SCAN+rVV10 is typically 20 to 40% too narrow, by our tests, and can be under half the real one."]}, "run_times": {"this_property": ["r²SCAN+rVV10 single point with electric field gradients (8 atoms, 192 k-points): 22 s on 4 vCPUs (AMD EPYC).", "r²SCAN+rVV10 single point (8 atoms, 192 k-points): 28 s on 4 vCPUs (AMD EPYC).", "Together these used 3.3 vCPU-minutes."]}}